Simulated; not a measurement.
{"formula": "Pd3PtAu4", "space_group": "I4/mmm", "property": "orbital make-up of the electronic states", "method": {"name": "r²SCAN, with Löwdin's projections of the states", "program": "our DFT code", "known_error": "In our tests on 61 crystals, our DFT code and VASP agreed within 0.05 eV on a centre and 1 point on a share nine times in ten, but another choice of orbitals often changes a share by 10 to 60% of itself, and typically moves a centre by 0.1 eV, or by 0.3 for an early metal's d and 0.7 for a metal's p."}, "notes": ["Our DFT code projects the states on free atoms' orbitals, made orthogonal by Löwdin's method, and our own script averages over energy, so counts and shares are approximate.", "A shell's centre is the mean energy of the middle 80% of its filled states, over all its element's atoms, and its marks are the means around their 10% and 90% points. Its count includes its share of the bonds, so a formally empty shell has one too.", "Energies are from the Fermi level, and states are counted down to −12 eV. A shell may have gaps between its marks, so its centre is a mean and needn't be a level. Weight in a distant band can pull a mark far out, and the centre too.", "Densities of states are of both spins, and are converged to about 5%, except beside narrow peaks and in dips. Those at the Fermi level are averaged over about 0.1 eV, so beside a steep edge they take in its tail.", "The rest of the states lies in shells that aren't named, such as most elements' outer s, or in no orbital, as between the atoms. Most metals' empty p shells aren't projected on, so their neighbours' counts and shares take in part of that weight.", "These states are calculated without spin–orbit coupling, which would split Au 5d and Pt 5d."], "values": {"filled_shells": {"Pd 4d": {"electrons_per_atom": 9.4, "centre_eV": -2.08, "lower_mark_eV": -4.8, "upper_mark_eV": -0.5}, "Pt 5d": {"electrons_per_atom": 9.2, "centre_eV": -2.29, "lower_mark_eV": -5.3, "upper_mark_eV": -0.4}, "Au 5d": {"electrons_per_atom": 9.7, "centre_eV": -4.05, "lower_mark_eV": -5.8, "upper_mark_eV": -1.4}}, "states_at_the_fermi_level_per_eV_per_atom": 0.52, "mean_states_per_eV_per_atom_in_ranges_from_the_fermi_level": {"−1.5 to 0 eV": 1.71, "−0.3 to 0 eV": 1.04, "0 to 0.3 eV": 0.44, "0 to 1.5 eV": 0.3}, "shares_at_the_fermi_level_percent": {"Pd 4d": 47, "Pt 5d": 18, "Au 5d": 15, "the rest": 20}, "states_at_the_fermi_level_per_eV_per_atom_of_its_element": {"Pd 4d": 0.66, "Pt 5d": 0.74, "Au 5d": 0.16}}, "structure": {"cell": {"a": 4.01, "c": 16.112}, "sites": [["Pd", "2a", 0, 0, 0], ["Pd", "4e", 0, 0, 0.2503], ["Pt", "2b", 0, 0, 0.5], ["Au", "8g", 0, 0.5, 0.1255]], "relaxed_in": "r²SCAN", "starting_structure": "a calculated one from the Alexandria database"}, "ground_state": {"method": "r²SCAN", "program": "our DFT code", "energy_above_hull_meV_per_atom": 43, "magnetic_order": "none"}, "notes_on_the_results": {"notes": ["Within 1.5 eV of the Fermi level the density of states, per eV and atom and averaged over about 0.1 eV, is highest (2.05) at −1.00 eV. Within 1.5 eV of the Fermi level it is lowest (0.23) at +1.45 eV."]}, "run_times": {"this_property": ["Our DFT code, r²SCAN single point with density of states (8 atoms, 9×9×9 k-mesh, 17×17×17 k-mesh for the density of states): 14 s on 16 vCPUs (AMD EPYC)."]}}